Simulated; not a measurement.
{"formula": "Cs2Zn5(HPO4)6·4H2O", "space_group": "P-1", "property": "relaxed structure and formation energy", "method": {"name": "r²SCAN+rVV10", "program": "dft", "known_error": "On layered crystals in our tests, it missed measured formation enthalpies by 0.08 eV per atom and volumes by 1.9% on average. Its competing phases and elements may have used any of our builds. Put on one zero, their energies agreed within 0.13 meV per atom in nine of ten, but about one magnetic run in fifty ended in another state."}, "notes": ["The hull is built from a list of measured and predicted phases of these elements, in the same method. Most of those were relaxed by a learned potential and then loosely by DFT, which in a few left the potential's cell as it was.", "The formation energy leaves out zero-point energy, which matters with so much hydrogen.", "A label such as Zn1 counts that element's sites, in the structure's order.", "The formation energy is relative to bcc Cs, hcp Zn, H₂ molecules, black P (measured enthalpies usually start from red P or else from white P, which lies higher) and O₂ molecules.", "The gap in r²SCAN+rVV10 is typically 20 to 30% too narrow, by our tests."], "caution": "Some of these results are doubtful; see the notes after them.", "values": {"formation_energy_eV_per_atom": -1.839, "energy_above_hull_meV_per_atom": 4, "cohesive_energy_eV_per_atom": 4.45, "band_gap_eV": 5.0, "gap_is_direct": false, "least_direct_gap_eV": 5.03, "density_g_per_cm3": 3.16, "volume_Å3_per_atom": 11.87, "magnetic_order": "none", "dimensions_of_bonding": 3, "is_polar": false, "nearest_neighbours_Å": {"H–O": 0.97, "P–O": 1.5, "Zn–O": 1.92, "Cs–O": 3.04}, "neighbours": {"Cs": "12 O at 3.04 to 3.71 Å [1 more O at 4.23 Å]", "Zn1": "6 O (2 at 1.99, 2 at 2.13 and 2 at 2.19 Å) [ZnO₆ octahedron, uneven bonds, angles 86 to 94°]", "Zn2 and Zn3": "4 O at 1.92 to 1.97 Å [ZnO₄ tetrahedron, angles 103 to 119°]", "H1, H4 and H7": "1 O at 1.00 to 1.02 Å, facing 1 O at 1.52 to 1.65 Å (O–H···O 170 to 173°)", "H2, H5 and H6": "1 O at 0.98 Å, facing 1 O at 1.76 to 1.88 Å (O–H···O 151 to 178°)", "H3": "1 O at 0.97 Å, facing 1 O at 2.36 Å (O–H···O 133°)", "P1, P2 and P3": "4 O at 1.50 to 1.59 Å", "O1, O8 and O12": "1 H at 1.00 to 1.02 Å, 1 P at 1.58 to 1.59 Å and 1 Cs at 3.35 to 3.50 Å", "O2, O6, O10 and O14": "1 P at 1.53 to 1.55 Å and 1 Zn at 1.94 to 1.97 Å (P–O–Zn 113 to 128°)", "O3": "1 H at 1.52 Å (bonded to another atom), 1 P at 1.54 Å and 1 Zn at 1.94 Å (P–O–Zn 121°)", "O4, O9 and O13": "1 P at 1.50 to 1.52 Å, 1 Zn at 1.92 to 1.99 Å (P–O–Zn 131 to 142°) and 1 Cs at 3.04 to 3.31 Å", "O5": "2 H at 0.97 and 0.98 Å (106° apart), 1 Zn at 2.19 Å and 2 Cs at 3.19 and 3.71 Å", "O7": "2 H at 0.98 Å (105° apart), 1 Zn at 2.13 Å and 1 Cs at 3.42 Å", "O11": "1 P at 1.53 Å, 1 Zn at 1.92 Å (P–O–Zn 126°) and 2 Cs at 3.11 and 3.67 Å"}, "shortest_distances_of_other_pairs_Å": {"Cs–P": 3.87, "Zn–Zn": 3.99}, "lowest_mixture_of_other_formulas": [{"formula": "Zn3(PO4)2·4H2O", "space_group": "P-1", "share_of_atoms": 0.455, "formation_energy_eV_per_atom": -1.658, "structure_is_by_analogy": true}, {"formula": "Cs(H3PO4)(H2PO4)", "space_group": "P2_1/c", "share_of_atoms": 0.291, "formation_energy_eV_per_atom": -1.838, "structure_is_from": "the Materials Project"}, {"formula": "CsZn2HP2O8", "space_group": "Cmce", "share_of_atoms": 0.255, "formation_energy_eV_per_atom": -2.178, "structure_is_from": "the Materials Project"}], "energy_above_that_mixture_meV_per_atom": 4}, "structure": {"cell": {"a": 8.27, "b": 9.663, "c": 9.889, "alpha": 111.15, "beta": 111.89, "gamma": 97.14}, "sites": [["Cs", "2i", 0.4795, 0.9934, 0.7665], ["Zn", "1a", 0, 0, 0], ["Zn", "2i", 0.0508, 0.6631, 0.223], ["Zn", "2i", 0.4287, 0.3279, 0.5729], ["H", "2i", 0.0382, 0.8762, 0.5249], ["H", "2i", 0.1043, 0.8385, 0.786], ["H", "2i", 0.1477, 0.7603, 0.9029], ["H", "2i", 0.1283, 0.5504, 0.6457], ["H", "2i", 0.2108, 0.2684, 0.0509], ["H", "2i", 0.2416, 0.2695, 0.2166], ["H", "2i", 0.4171, 0.5645, 0.8956], ["P", "2i", 0.1271, 0.0139, 0.3649], ["P", "2i", 0.2262, 0.5487, 0.4628], ["P", "2i", 0.3163, 0.5633, 0.072], ["O", "2i", 0.0219, 0.898, 0.6267], ["O", "2i", 0.0388, 0.5251, 0.3272], ["O", "2i", 0.0701, 0.8637, 0.3798], ["O", "2i", 0.1244, 0.9781, 0.2027], ["O", "2i", 0.1526, 0.8599, 0.9004], ["O", "2i", 0.1831, 0.3991, 0.9638], ["O", "2i", 0.2243, 0.2023, 0.1077], ["O", "2i", 0.2217, 0.6124, 0.6319], ["O", "2i", 0.2378, 0.6821, 0.1538], ["O", "2i", 0.2674, 0.393, 0.424], ["O", "2i", 0.3117, 0.1146, 0.5101], ["O", "2i", 0.3696, 0.6313, 0.9658], ["O", "2i", 0.3702, 0.6781, 0.4823], ["O", "2i", 0.4892, 0.5528, 0.1961]], "relaxed_in": "r²SCAN+rVV10", "before_relaxation": {"source": "a calculated one from the Materials Project", "space_group": "P-1", "cell": {"a": 8.609, "b": 10.002, "c": 10.019, "alpha": 111.17, "beta": 111.34, "gamma": 98.89}, "sites": [["Cs", "2i", 0.4858, 0.9997, 0.7564], ["Zn", "1a", 0, 0, 0], ["Zn", "2i", 0.0569, 0.6658, 0.2266], ["Zn", "2i", 0.4259, 0.3358, 0.5732], ["H", "2i", 0.0401, 0.8857, 0.529], ["H", "2i", 0.105, 0.8542, 0.7918], ["H", "2i", 0.124, 0.7737, 0.9037], ["H", "2i", 0.1327, 0.5612, 0.6454], ["H", "2i", 0.2017, 0.2738, 0.051], ["H", "2i", 0.2369, 0.2787, 0.2193], ["H", "2i", 0.4254, 0.5647, 0.9055], ["P", "2i", 0.1294, 0.0144, 0.3671], ["P", "2i", 0.2337, 0.5545, 0.4668], ["P", "2i", 0.3105, 0.5576, 0.0701], ["O", "2i", 0.0225, 0.9109, 0.63], ["O", "2i", 0.0534, 0.5287, 0.3305], ["O", "2i", 0.0848, 0.8678, 0.3874], ["O", "2i", 0.1261, 0.9782, 0.2054], ["O", "2i", 0.1515, 0.8727, 0.9052], ["O", "2i", 0.1749, 0.3962, 0.9579], ["O", "2i", 0.2124, 0.2105, 0.109], ["O", "2i", 0.2264, 0.6221, 0.6347], ["O", "2i", 0.237, 0.6748, 0.1501], ["O", "2i", 0.2666, 0.4007, 0.4307], ["O", "2i", 0.3068, 0.1243, 0.5132], ["O", "2i", 0.373, 0.6261, 0.9696], ["O", "2i", 0.3839, 0.6796, 0.4914], ["O", "2i", 0.4739, 0.5439, 0.1923]]}}, "notes_on_the_results": {"notes": ["DFT reaches this structure both by itself and after a learned potential has taken the relaxation's first steps. No distortion of lower symmetry was looked for, except any that an order of spins or orbitals brings, so the crystal may be unstable against one.", "Through its 6 O, Zn1 shares corners with 2 P. Through their 4 O, Zn2 and Zn3 each share corners with 4 P. Through its 4 O, each P shares corners with 3 Zn. That count leaves out Cs.", "Learned potentials relaxed some other structures of this formula and put them higher, and DFT didn't calculate them, so one may still be lower.", "The relaxed crystal is itself among the listed phases, one from the Materials Project, and the Materials Project or the COD lists a sample in its space group.", "No moments survive from a start with parallel spins.", "The band gap is indirect, from a point near k = (0.19, −0.28, 0.5) to Γ. The least direct gap lies at Γ. Here k is in the reciprocal axes of the conventional cell."]}, "run_times": {"relaxation_and_ground_state": ["The learned potential PET-MAD, first guess at the structure, which DFT may not use (55 atoms): 25 s on 4 vCPUs (AMD EPYC).", "r²SCAN+rVV10 single point, 3 runs (55 atoms): from 21 s (18 k-points, spin-polarised) to 34 s (64 k-points) on 16 vCPUs (AMD EPYC), summing to 76 s.", "r²SCAN+rVV10 relaxation, 2 runs (55 atoms): 21 s (12 k-points, 7 steps) and 34 s (18 k-points, 10 steps) on 16 vCPUs (AMD EPYC).", "r²SCAN+rVV10 single point with band energies, 2 runs (55 atoms, 18 k-points): 28 s (bands at 53 k-points) and 40 s (bands at 77 k-points) on 16 vCPUs (AMD EPYC).", "Together these used 55 vCPU-minutes."]}}